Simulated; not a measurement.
{"formula": "C9H7AgN2", "space_group": "P2_1", "property": "doping limits", "method": {"name": "r²SCAN+rVV10 supercells of the charged native defects, at one k-point, corrected for their size, and set against HSE06's band edges", "program": "VASP 6.6.1, with our DFT code for the band edges and the permittivity, and pydefect 0.10.1 for the correction", "known_error": "Where two crystals' limits differed by 0.75 eV or more, the one with the lower value had reached the higher measured carrier density in 26 of 26 p-type pairs, mostly against three oxides, and 36 of 47 n-type ones, and in wide gaps the limits can be too hopeful by 0.7 eV or more."}, "notes": ["A limit is the Fermi level at which the first of these native defects costs nothing, and says nothing of whether a dopant dissolves or is shallow.", "The remaining notes are on the crystal's structure and ground state.", "The gap in r²SCAN+rVV10 is typically 20 to 30% too narrow, by our tests."], "caution": "Some of these results are doubtful; see the notes after them.", "structure": {"cell": {"a": 9.782, "b": 6.649, "c": 12.36, "beta": 102.23}, "sites": [["Ag", "2a", 0.0096, -0.0092, 0.3781], ["Ag", "2a", 0.0511, 0.0185, 0.8836], ["C", "2a", 0.013, 0.0152, 0.1258], ["C", "2a", 0.0429, 0.0083, 0.6285], ["C", "2a", 0.1378, 0.543, 0.9105], ["C", "2a", 0.1615, 0.4717, 0.3329], ["C", "2a", 0.1748, 0.4457, 0.445], ["C", "2a", 0.1925, 0.0442, 0.6396], ["C", "2a", 0.2141, 0.6477, 0.8444], ["C", "2a", 0.2097, 0.4721, 0.0135], ["C", "2a", 0.2205, 0.9902, 0.2301], ["C", "2a", 0.2327, 0.9841, 0.1214], ["C", "2a", 0.2621, 0.1852, 0.7159], ["C", "2a", 0.2685, 0.942, 0.5725], ["C", "2a", 0.3563, 0.6834, 0.8811], ["C", "2a", 0.3511, 0.5107, 0.0507], ["C", "2a", 0.4024, 0.2287, 0.7219], ["C", "2a", 0.409, 0.9852, 0.5789], ["C", "2a", 0.4255, 0.6172, 0.9852], ["C", "2a", 0.476, 0.1305, 0.6526], ["N", "2a", 0.0244, 0.5118, 0.2871], ["N", "2a", 0.0454, 0.4695, 0.4689], ["N", "2a", 0.082, 0.01, 0.2323], ["N", "2a", 0.1019, 0.0004, 0.056], ["H", "2a", 0.1612, 0.7026, 0.7637], ["H", "2a", 0.155, 0.3825, 0.0642], ["H", "2a", 0.2049, 0.2647, 0.7689], ["H", "2a", 0.2177, 0.8254, 0.5166], ["H", "2a", 0.2384, 0.4582, 0.2825], ["H", "2a", 0.2657, 0.4117, 0.5086], ["H", "2a", 0.3, 0.9835, 0.3053], ["H", "2a", 0.3243, 0.9696, 0.0865], ["H", "2a", 0.4117, 0.7657, 0.8279], ["H", "2a", 0.4036, 0.4568, 0.1315], ["H", "2a", 0.4538, 0.3408, 0.7803], ["H", "2a", 0.4148, 0.6656, 0.343], ["H", "2a", 0.4667, 0.904, 0.5267], ["H", "2a", 0.4642, 0.1489, -0.0152]], "relaxed_in": "r²SCAN+rVV10", "starting_structure": "a measured one from the Crystallography Open Database"}, "values": {"host_band_gap_eV": 3.77, "p_type_limit_above_valence_band_eV": null, "n_type_limit_below_conduction_band_eV": null, "growth_for_these_limits": "the only one that competing phases leave"}, "ground_state": {"method": "r²SCAN+rVV10", "program": "our DFT code", "energy_above_hull_meV_per_atom": 214, "magnetic_order": "none"}, "notes_on_the_results": {"notes": ["The limits are from vacancies of Ag, C, N and H; the vacancy of a whole C₉N₂H₇ group; interstitial Ag, C, N and H; the antisites Ag on C, Ag on N, Ag on H, C on Ag, C on N, C on H, N on Ag, N on C, N on H, H on Ag, H on C and H on N. Of the sites of C, N and H, only three each were calculated. Net charges are in brackets, with any spin. The elements' usual charges are no guide here, so each is taken with its electrons paired at growing charges of both signs, up to one that is too great for it, and beyond 4 only as far as its ions' full charges lead. Unpaired electrons are tried where one of those states has a level for them. A listed state needn't be the defect's stable one anywhere in the gap, and at a high charge may include carriers that the host traps beside it. A defect that rebuilds its bonds in a way that wasn't calculated may cost less, which would make a limit too hopeful. No group was calculated as an interstitial. The supercell has 152 atoms, and its images lie 11.8 Å apart. There, at one mean-value k-point, away from Γ, VASP relaxed 427 defect structures with PBEsol, and then, with r²SCAN+rVV10, each defect's best at each charge that it held. A relaxation stops, often at its first step in the second functional, once it is predicted to gain under 4 meV more in the first or 8 meV in the second, and that gain is counted. One that runs out of steps may have up to 50 meV left. The size correction (after Kumagai and Oba) uses a static permittivity of 3.1 to 3.8 by axis.", "Aligned by the mean electrostatic potential, HSE06's valence-band top lies 0.34 eV below r²SCAN+rVV10's, and its conduction-band bottom 0.35 eV above r²SCAN+rVV10's, whose gap is 3.09 eV with the supercell's settings. HSE06 can make a gap this wide too narrow, and both limits too hopeful. In our tests the limits were up to 0.7 eV too hopeful in main-group oxides and nitrides, and the gaps fell shortest in salts, while those of titanates and a tantalate were about right. The chemical potentials are bounded by the crystal's competing phases, calculated in our DFT code with r²SCAN+rVV10 at 0 K, and by H₂ and N₂ at 1000 K and 1 bar, with free energies from CODATA and the NIST-JANAF tables. Any lower form of its own formula is ignored. These energies put the crystal 214 meV per atom above its competing phases of other formulas, so it is taken as level with them, which narrows the chemical potentials' range or fixes them. No growth is in equilibrium with so unstable a crystal. Its own atoms' chemical potentials are on average 0.21 eV higher than those that are used, and one element's may be many times that, which could shift a limit either way.", "p-type limit: not settled, since the whole cell rearranged around one form of the C₉N₂H₇ vacancy (+), which might pin first. The structures that did settle put it at 1.53 eV or more, counted from the valence-band top into the gap. With the Fermi level at that value, the C₉N₂H₇ vacancy (+) costs nothing. This is with chemical potentials, counted from the elements at 0 K, of 0.00 eV for Ag, 0.00 eV for C, −0.49 eV for N and −0.32 eV for H, in equilibrium with elemental Ag, elemental C, solid CH₄ from the Materials Project and solid NH₃ from the Materials Project. By these energies the crystal can't form from H₂ and N₂ at 1000 K and 1 bar (−0.71 eV for H and −1.03 eV for N).", "In that growth, with the Fermi level at the valence-band top, the formation energies, in the order in which the donors would pin it, are −1.53 eV for the C₉N₂H₇ vacancy (+), −0.61 eV for N on C (+), −0.18 eV for interstitial H (+), −0.06 eV for H on Ag (+, spin 1/2), 0.49 eV for interstitial Ag (+), 1.54 eV for interstitial N (+), 1.66 eV for H on C (+), 1.72 eV for Ag on C (+), 3.51 eV for Ag on H (2+), 3.52 eV for H on N (2+), 2.02 eV for interstitial C (+, spin 1/2), 4.22 eV for Ag on N (2+), 2.23 eV for Ag on H (+, spin 1/2), 2.30 eV for C on N (+), 2.58 eV for H on N (+, spin 1/2), 5.71 eV for C on H (2+, spin 1/2), 2.90 eV for the H vacancy (+), 2.90 eV for the N vacancy (+), 4.31 eV for C on H (+) and 4.46 eV for C on Ag (+, spin 1). Where a defect costs more at a greater charge, by these energies it never takes that charge with the Fermi level in the gap. For a lower form of the H vacancy (+), a lower form of interstitial H (+), a lower form of Ag on C (+), Ag on N (+), a lower form of C on Ag (+, spin 1), a lower form of C on H (+), N on Ag (2+), a lower form of H on C (+) and a lower form of H on N (2+) there is only a rough estimate from PBEsol, by which each would pin the Fermi level later. Around the C₉N₂H₇ vacancy (+), one H atom nearby moves 1.0 Å.", "n-type limit: not settled, since the atoms didn't settle around the C₉N₂H₇ vacancy (−), which might pin first. The structures that did settle put it at 1.17 eV or more, counted from the conduction-band bottom into the gap. With the Fermi level at that value, the Ag vacancy (−) costs nothing. This is in the same growth.", "In that growth, with the Fermi level at the conduction-band bottom, the formation energies, in the order in which the acceptors would pin it, are −1.17 eV for the Ag vacancy (−), 0.11 eV for C on N (−), 0.23 eV for H on C (−), 1.01 eV for the C vacancy (2−), 1.92 eV for N on H (2−), 1.03 eV for N on C (−), 2.09 eV for H on N (2−), 1.23 eV for the H vacancy (−), 1.26 eV for interstitial H (−), 1.49 eV for H on N (−, spin 1/2), 1.60 eV for the C vacancy (−, spin 1/2), 1.63 eV for Ag on C (−), 3.26 eV for interstitial C (2−), 3.33 eV for Ag on H (2−), 3.44 eV for N on Ag (2−), 1.82 eV for interstitial C (−, spin 1/2), 5.63 eV for C on H (3−), 1.91 eV for N on H (−, spin 1/2), 1.91 eV for interstitial N (−), 3.95 eV for C on H (2−, spin 1/2), 2.09 eV for interstitial Ag (−), 4.47 eV for Ag on N (2−), 2.31 eV for Ag on H (−, spin 1/2), 2.65 eV for the N vacancy (−), 2.70 eV for N on Ag (−, spin 1/2), 3.91 eV for Ag on N (−, spin 1/2) and 3.99 eV for C on H (−, spin 1). Where a defect costs more at a greater charge, by these energies it never takes that charge with the Fermi level in the gap. For the C vacancy (4−), a lower form of the N vacancy (−), the N vacancy (3−), the C₉N₂H₇ vacancy (3−), Ag on C (3−), Ag on N (4−), C on Ag (−), a lower form of C on H (−, spin 1), a lower form of N on Ag (2−), H on Ag (2−) and a lower form of H on N (2−) there is only a rough estimate from PBEsol, by which each would pin the Fermi level later. Around the Ag vacancy (−), its 2 nearest N (at first 2.08 Å away) move about 0.05 Å outwards, and its nearest H (at first 2.42 Å away) moves about 0.45 Å inwards.", "The Ag vacancy (+), the C vacancy (2+), the C vacancy (+), the N vacancy (3+), the N vacancy (2+), the H vacancy (3+), the H vacancy (2+), the C₉N₂H₇ vacancy (3+), interstitial Ag (3+), interstitial Ag (2+), interstitial C (2+), interstitial C (4+), interstitial C (3+), interstitial N (3+), interstitial N (2+), interstitial H (3+), interstitial H (2+), Ag on C (3+), Ag on C (2+), Ag on N (4+), Ag on N (3+), Ag on H (4+), Ag on H (3+), C on Ag (3+), C on Ag (2+), C on N (3+), C on N (2+), C on H (3+), N on Ag (4+), N on Ag (3+), N on C (3+), N on C (2+), N on H (2+), N on H (4+), N on H (+), N on H (3+), H on Ag (2+), H on C (3+), H on C (2+), H on N (4+) and H on N (3+) are left out, since each doesn't hold that charge here, and takes electrons from the valence band or from distant atoms. The Ag vacancy (3−), the Ag vacancy (2−), the H vacancy (3−), the H vacancy (2−), the C₉N₂H₇ vacancy (5−), the C₉N₂H₇ vacancy (4−), interstitial Ag (3−), interstitial Ag (2−), interstitial C (4−), interstitial C (3−), interstitial N (3−), interstitial N (2−), interstitial H (3−), interstitial H (2−), Ag on H (4−), Ag on H (3−), C on Ag (3−), C on Ag (2−), C on N (3−), C on N (2−), N on Ag (4−), N on Ag (3−), N on C (3−), N on C (2−), N on H (4−), N on H (3−), H on Ag (4−), H on Ag (3−), H on C (3−), H on C (2−), H on N (4−) and H on N (3−) are left out, since each doesn't hold that charge here, and gives electrons to the conduction band or to distant atoms. Whether a defect holds a charge was tested only in PBEsol or r²SCAN, so a state that is left out might be held with the Fermi level between r²SCAN's band edge and HSE06's. One of the runs for each of the C vacancy (2+), interstitial C (2+), Ag on C (3+), Ag on N (2+), C on Ag (+, spin 1), C on Ag (3+), C on N (+), C on H (3+), N on Ag (2+), N on H (2+), H on C (3+), H on N (2+), H on N (4+), interstitial C (2−), Ag on C (3−), Ag on N (4−) and N on Ag (2−) gave no usable energy, so a cheaper form may have been missed. A hole or an electron in a wide orbital that is made of a band's own states is taken to move with that band's edge from r²SCAN to HSE06. The formation energies above include that change, which is 0.67 eV for Ag on H (2+), 1.01 eV for C on H (2+, spin 1/2), 0.34 eV for H on Ag (+, spin 1/2), 0.67 eV for H on C (+), 0.70 eV for interstitial C (2−), 0.70 eV for Ag on H (2−) and 0.35 eV for Ag on H (−, spin 1/2).", "The remaining notes are on the crystal's structure and ground state.", "Its volume ends 9% smaller than in the measured structure from which it began. The calculation leaves out thermal and zero-point expansion."]}, "run_times": {"this_property": ["Our DFT code, r²SCAN single point, 2 runs (76 atoms): 14 s (18 k-points) and 25 s (48 k-points) on 16 vCPUs (AMD EPYC).", "Our DFT code, r²SCAN single point with band energies, 4 runs (76 atoms): from 16 s (30 k-points, bands at 4 k-points) to 39 s (18 k-points, bands at 38 k-points) on 16 vCPUs (AMD EPYC), summing to 1.9 min.", "Our DFT code, HSE06 single point with band energies (76 atoms, 8 k-points, bands at 2 k-points): 4.2 min on 32 vCPUs (AMD EPYC).", "Our DFT code, r²SCAN DFPT Γ-point phonons, permittivity and Born charges with their ground state (76 atoms, 18 k-points, further k-points of its own for the field's response): 7.0 min on 16 vCPUs (AMD EPYC).", "pydefect, finite-size charge corrections, 454 runs: 2 to 5 s each on 4 vCPUs (AMD EPYC), summing to 21 min.", "Our DFT code, r²SCAN DFPT permittivity and Born charges with their ground state (76 atoms, 18 k-points, further k-points of its own for the field's response): 35 s on 16 vCPUs (AMD EPYC).", "Our DFT code, RPA@r²SCAN dielectric matrix at one q-point with its ground state (76 atoms, 2 k-points, 3,278 empty bands, 100 eV screening cutoff): 13 min on 16 vCPUs (Intel Xeon).", "Our DFT code, DD-RSH-CAM single point (76 atoms, 8 k-points): 4.6 min on 32 vCPUs (Intel Xeon).", "Our DFT code, DD-RSH-CAM's screened stand-in single point with band energies (76 atoms, 8 k-points, bands at 2 k-points): 5.7 min on 32 vCPUs (Intel Xeon).", "Its runs, timed or not, include those on the perfect crystal, and any on an element, but not those behind its hull of competing phases."]}}